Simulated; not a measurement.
{"series": "the Ga vacancy in a stack of SiO₂ on the polar faces of Al₀.₂₅Ga₀.₇₅N, by its depth at interface 2, the N face, (000-1), of Al₀.₂₅Ga₀.₇₅N under SiO₂", "what_changes": "its depth, and with it the local bonds and strain, and the potential of any built-in field, which in a glass is an accident of this small cell", "about": "These values are gathered from the members' own records, and the series may have further members that aren't given here. A pair of members is compared in the methods that have both. The methods disagree on it if two put it in opposite orders, each by more than any stated margin, and it's otherwise too close to tell if one is within that margin. Signs are counted likewise. A percentage is null where the mean size is within the margin. Agreement between methods doesn't show that they're right.", "quantities": [{"quantity": "the level +4/+3, in eV over the valence edge of Al₀.₂₅Ga₀.₇₅N", "methods_and_checks": ["Plane-wave PAW DFT, with waves that fade out about a cutoff of 510 eV and end at 561, the one k-point (¼, ¼, ¼) and 0.01 eV of Gaussian smearing. The meta-GGA r²SCAN and the screened hybrid HSE06 each relaxed all the atoms, at a fixed lattice. Each cell is a periodic stack of 200 to 350 atoms or so, and a charge's images are corrected for in a model of layered dielectrics. Each charge has the lowest form that a search found near that site with the charge kept at the defect. Where a level lies outside the stack's gap, one of its charges is only metastable, and may lie several eV over a form that gives its carrier to the bands. A layer's band edges are calculated apart, in the same functional on a k-mesh, and lined up by the potential at its inner atoms. They are the bulk material's, and lack a thin layer's confinement, though a monolayer's are those of the lone sheet. A crystal's have r²SCAN's shift from spin–orbit coupling, which nothing else has, and a glass's lie in the tails of its bands. Against 10 measured levels of dangling bonds at Si and SiC under SiO₂, HSE06 was 0.58 eV off on average (28% of the gap). That failed our check, as it did no better between like cases than predicting no change. On Si its +1/0 levels were on average 0.31 eV too low (28%), and its 0/−1 levels 0.13 eV too high (12%). On SiC those of a C adatom over a second-layer C, which may not be the measured centre, were 2.01 eV too high (62%). On the hollow site, which was tried afterwards, its +1/0 level was 0.43 eV too low (13%), and its 0/−1 level 0.92 eV too high (28%). Against 46 measured levels of main-group defects in bulk crystals, placed in the middle of such stacks' channels, HSE06 gave a value for 43, and was 0.13 eV off on average (7% of the gap). That missed our marks, but beat predicting no change between like cases. Against 24 measured levels of transition metals placed likewise, HSE06 was 0.18 eV off on average (13% of the gap). That passed our check. Against 9 measured levels in insulators, which are less surely assigned, HSE06 gave a value for 7, and was 0.54 eV off on average (8% of the insulator's calculated gap), mostly too low. That missed our marks, but beat predicting no change between like cases. Against 36 measured valence offsets at insulators, HSE06 was 0.73 eV off on average (36% of their size), mostly too low. That missed our marks, but beat predicting no change between like cases. HSE06's isotropic hyperfine couplings were a median of 22% from 9 measured ones. That missed our marks, but beat predicting no change between like cases."], "members": [{"member": "1.2 Å into the Al₀.₂₅Ga₀.₇₅N from interface 2, the N face, (000-1), of Al₀.₂₅Ga₀.₇₅N under SiO₂ (at Ga24, which was bonded to four N)", "note": "In HSE06's charge +4 and +3 a neighbouring N has moved into the vacant site and left its own, which makes another defect. So a level between such a charge and another joins two different defects. In HSE06's charge −1, −2 and −3 a neighbouring Si has moved into the vacant site and left its own, which makes another defect. So a level between such a charge and another joins two different defects. In HSE06 these atoms have left their sites in the clean stack, by up to 3.1 Å: in charge +4 and +3, N6, Ga157, O170 and O246; in charge +2 and +1, N6, O170 and O246; in charge 0, N6 and O170. The energies and levels of such a charge include that rearrangement. A cell of twice the area moves HSE06's energy of charge +4 by -0.68 eV, +3 by -0.72 eV, +2 by -0.66 eV, +1 by -0.49 eV, 0 by -0.62 eV, −2 by -0.16 eV and −3 by -0.18 eV, so the values aren't converged to better than that. In a cell of twice the area, charge +4 relaxed to other bonds, which is part of its change there.", "HSE06": -0.02, "HISS": 0.45, "TASK": -0.34}, {"member": "3.9 Å into the Al₀.₂₅Ga₀.₇₅N from interface 2, the N face, (000-1), of Al₀.₂₅Ga₀.₇₅N under SiO₂ (at Ga46, which was bonded to four N)", "note": "In HSE06's charge +4, +3 and +2 a neighbouring N has moved into the vacant site and left its own, which makes another defect. So a level between such a charge and another joins two different defects. In HSE06 these atoms have left their sites in the clean stack, by up to 2.8 Å: in charge +4, N32. The energies and levels of such a charge include that rearrangement.", "HSE06": -0.17, "HISS": 0.27, "TASK": -0.67, "r²SCAN": -0.75}, {"member": "5.8 Å into the Al₀.₂₅Ga₀.₇₅N from interface 1, the metal face, (0001), of Al₀.₂₅Ga₀.₇₅N under SiO₂ (at Ga82, which was bonded to four N)", "note": "In HSE06's charge +4, +3 and +2 a neighbouring N has moved into the vacant site and left its own, which makes another defect. So a level between such a charge and another joins two different defects. A cell of twice the area moves HSE06's energy of charge +3 by -0.21 eV, so the values aren't converged to better than that.", "HSE06": -0.1, "HISS": 0.38, "TASK": -0.63, "r²SCAN": -0.67}], "agreement": {"margin": 0.05, "HISS against HSE06": {"on_each_member's_sign": {"agree": 0, "disagree": 2, "too_close_to_tell": 1}, "on_each_pair's_order": {"agree": 3, "disagree": 0}, "mean_difference": 0.463, "mean_absolute_difference_as_percent_of_the_mean_size": 479.3, "mean_absolute_difference_in_changes_between_members_as_percent_of_their_mean_size": 26.7}, "TASK against HSE06": {"on_each_member's_sign": {"agree": 2, "disagree": 0, "too_close_to_tell": 1}, "on_each_pair's_order": {"agree": 2, "disagree": 0, "too_close_to_tell": 1}, "mean_difference": -0.45, "mean_absolute_difference_as_percent_of_the_mean_size": 465.5, "mean_absolute_difference_in_changes_between_members_as_percent_of_their_mean_size": 140.0}, "r²SCAN against HSE06": {"on_each_member's_sign": {"agree": 2, "disagree": 0}, "on_each_pair's_order": {"agree": 1, "disagree": 0}, "mean_difference": -0.575, "mean_absolute_difference_as_percent_of_the_mean_size": 425.9, "mean_absolute_difference_in_changes_between_members_as_percent_of_their_mean_size": 14.3}}}, {"quantity": "the level +3/+2, in eV over the valence edge of Al₀.₂₅Ga₀.₇₅N", "methods_and_checks": ["Plane-wave PAW DFT, with waves that fade out about a cutoff of 510 eV and end at 561, the one k-point (¼, ¼, ¼) and 0.01 eV of Gaussian smearing. The meta-GGA r²SCAN and the screened hybrid HSE06 each relaxed all the atoms, at a fixed lattice. Each cell is a periodic stack of 200 to 350 atoms or so, and a charge's images are corrected for in a model of layered dielectrics. Each charge has the lowest form that a search found near that site with the charge kept at the defect. Where a level lies outside the stack's gap, one of its charges is only metastable, and may lie several eV over a form that gives its carrier to the bands. A layer's band edges are calculated apart, in the same functional on a k-mesh, and lined up by the potential at its inner atoms. They are the bulk material's, and lack a thin layer's confinement, though a monolayer's are those of the lone sheet. A crystal's have r²SCAN's shift from spin–orbit coupling, which nothing else has, and a glass's lie in the tails of its bands. Against 10 measured levels of dangling bonds at Si and SiC under SiO₂, HSE06 was 0.58 eV off on average (28% of the gap). That failed our check, as it did no better between like cases than predicting no change. On Si its +1/0 levels were on average 0.31 eV too low (28%), and its 0/−1 levels 0.13 eV too high (12%). On SiC those of a C adatom over a second-layer C, which may not be the measured centre, were 2.01 eV too high (62%). On the hollow site, which was tried afterwards, its +1/0 level was 0.43 eV too low (13%), and its 0/−1 level 0.92 eV too high (28%). Against 46 measured levels of main-group defects in bulk crystals, placed in the middle of such stacks' channels, HSE06 gave a value for 43, and was 0.13 eV off on average (7% of the gap). That missed our marks, but beat predicting no change between like cases. Against 24 measured levels of transition metals placed likewise, HSE06 was 0.18 eV off on average (13% of the gap). That passed our check. Against 9 measured levels in insulators, which are less surely assigned, HSE06 gave a value for 7, and was 0.54 eV off on average (8% of the insulator's calculated gap), mostly too low. That missed our marks, but beat predicting no change between like cases. Against 36 measured valence offsets at insulators, HSE06 was 0.73 eV off on average (36% of their size), mostly too low. That missed our marks, but beat predicting no change between like cases. HSE06's isotropic hyperfine couplings were a median of 22% from 9 measured ones. That missed our marks, but beat predicting no change between like cases."], "members": [{"member": "1.2 Å into the Al₀.₂₅Ga₀.₇₅N from interface 2, the N face, (000-1), of Al₀.₂₅Ga₀.₇₅N under SiO₂ (at Ga24, which was bonded to four N)", "note": "In HSE06's charge +4 and +3 a neighbouring N has moved into the vacant site and left its own, which makes another defect. So a level between such a charge and another joins two different defects. In HSE06's charge −1, −2 and −3 a neighbouring Si has moved into the vacant site and left its own, which makes another defect. So a level between such a charge and another joins two different defects. In HSE06 these atoms have left their sites in the clean stack, by up to 3.1 Å: in charge +4 and +3, N6, Ga157, O170 and O246; in charge +2 and +1, N6, O170 and O246; in charge 0, N6 and O170. The energies and levels of such a charge include that rearrangement. A cell of twice the area moves HSE06's energy of charge +4 by -0.68 eV, +3 by -0.72 eV, +2 by -0.66 eV, +1 by -0.49 eV, 0 by -0.62 eV, −2 by -0.16 eV and −3 by -0.18 eV, so the values aren't converged to better than that. In a cell of twice the area, charge +4 relaxed to other bonds, which is part of its change there.", "HSE06": 1.03, "HISS": 1.18, "TASK": 0.81, "r²SCAN": 0.52}, {"member": "3.9 Å into the Al₀.₂₅Ga₀.₇₅N from interface 2, the N face, (000-1), of Al₀.₂₅Ga₀.₇₅N under SiO₂ (at Ga46, which was bonded to four N)", "note": "In HSE06's charge +4, +3 and +2 a neighbouring N has moved into the vacant site and left its own, which makes another defect. So a level between such a charge and another joins two different defects. In HSE06 these atoms have left their sites in the clean stack, by up to 2.8 Å: in charge +4, N32. The energies and levels of such a charge include that rearrangement.", "HSE06": 0.9, "HISS": 1.22, "TASK": 0.43, "r²SCAN": 0.3}, {"member": "5.8 Å into the Al₀.₂₅Ga₀.₇₅N from interface 1, the metal face, (0001), of Al₀.₂₅Ga₀.₇₅N under SiO₂ (at Ga82, which was bonded to four N)", "note": "In HSE06's charge +4, +3 and +2 a neighbouring N has moved into the vacant site and left its own, which makes another defect. So a level between such a charge and another joins two different defects. A cell of twice the area moves HSE06's energy of charge +3 by -0.21 eV, so the values aren't converged to better than that.", "HSE06": 0.69, "HISS": 0.88, "TASK": 0.78, "r²SCAN": 0.33}], "agreement": {"margin": 0.05, "HISS against HSE06": {"on_each_member's_sign": {"agree": 3, "disagree": 0}, "on_each_pair's_order": {"agree": 2, "disagree": 0, "too_close_to_tell": 1}, "mean_difference": 0.22, "mean_absolute_difference_as_percent_of_the_mean_size": 25.2, "mean_absolute_difference_in_changes_between_members_as_percent_of_their_mean_size": 50.0}, "TASK against HSE06": {"on_each_member's_sign": {"agree": 3, "disagree": 0}, "on_each_pair's_order": {"agree": 1, "disagree": 1, "too_close_to_tell": 1}, "mean_difference": -0.2, "mean_absolute_difference_as_percent_of_the_mean_size": 29.8, "mean_absolute_difference_in_changes_between_members_as_percent_of_their_mean_size": 164.7}, "r²SCAN against HSE06": {"on_each_member's_sign": {"agree": 3, "disagree": 0}, "on_each_pair's_order": {"agree": 2, "disagree": 0, "too_close_to_tell": 1}, "mean_difference": -0.49, "mean_absolute_difference_as_percent_of_the_mean_size": 56.1, "mean_absolute_difference_in_changes_between_members_as_percent_of_their_mean_size": 70.6}}}, {"quantity": "the level +2/+1, in eV over the valence edge of Al₀.₂₅Ga₀.₇₅N", "methods_and_checks": ["Plane-wave PAW DFT, with waves that fade out about a cutoff of 510 eV and end at 561, the one k-point (¼, ¼, ¼) and 0.01 eV of Gaussian smearing. The meta-GGA r²SCAN and the screened hybrid HSE06 each relaxed all the atoms, at a fixed lattice. Each cell is a periodic stack of 200 to 350 atoms or so, and a charge's images are corrected for in a model of layered dielectrics. Each charge has the lowest form that a search found near that site with the charge kept at the defect. Where a level lies outside the stack's gap, one of its charges is only metastable, and may lie several eV over a form that gives its carrier to the bands. A layer's band edges are calculated apart, in the same functional on a k-mesh, and lined up by the potential at its inner atoms. They are the bulk material's, and lack a thin layer's confinement, though a monolayer's are those of the lone sheet. A crystal's have r²SCAN's shift from spin–orbit coupling, which nothing else has, and a glass's lie in the tails of its bands. Against 10 measured levels of dangling bonds at Si and SiC under SiO₂, HSE06 was 0.58 eV off on average (28% of the gap). That failed our check, as it did no better between like cases than predicting no change. On Si its +1/0 levels were on average 0.31 eV too low (28%), and its 0/−1 levels 0.13 eV too high (12%). On SiC those of a C adatom over a second-layer C, which may not be the measured centre, were 2.01 eV too high (62%). On the hollow site, which was tried afterwards, its +1/0 level was 0.43 eV too low (13%), and its 0/−1 level 0.92 eV too high (28%). Against 46 measured levels of main-group defects in bulk crystals, placed in the middle of such stacks' channels, HSE06 gave a value for 43, and was 0.13 eV off on average (7% of the gap). That missed our marks, but beat predicting no change between like cases. Against 24 measured levels of transition metals placed likewise, HSE06 was 0.18 eV off on average (13% of the gap). That passed our check. Against 9 measured levels in insulators, which are less surely assigned, HSE06 gave a value for 7, and was 0.54 eV off on average (8% of the insulator's calculated gap), mostly too low. That missed our marks, but beat predicting no change between like cases. Against 36 measured valence offsets at insulators, HSE06 was 0.73 eV off on average (36% of their size), mostly too low. That missed our marks, but beat predicting no change between like cases. HSE06's isotropic hyperfine couplings were a median of 22% from 9 measured ones. That missed our marks, but beat predicting no change between like cases."], "members": [{"member": "1.2 Å into the Al₀.₂₅Ga₀.₇₅N from interface 2, the N face, (000-1), of Al₀.₂₅Ga₀.₇₅N under SiO₂ (at Ga24, which was bonded to four N)", "note": "In HSE06's charge +4 and +3 a neighbouring N has moved into the vacant site and left its own, which makes another defect. So a level between such a charge and another joins two different defects. In HSE06's charge −1, −2 and −3 a neighbouring Si has moved into the vacant site and left its own, which makes another defect. So a level between such a charge and another joins two different defects. In HSE06 these atoms have left their sites in the clean stack, by up to 3.1 Å: in charge +4 and +3, N6, Ga157, O170 and O246; in charge +2 and +1, N6, O170 and O246; in charge 0, N6 and O170. The energies and levels of such a charge include that rearrangement. A cell of twice the area moves HSE06's energy of charge +4 by -0.68 eV, +3 by -0.72 eV, +2 by -0.66 eV, +1 by -0.49 eV, 0 by -0.62 eV, −2 by -0.16 eV and −3 by -0.18 eV, so the values aren't converged to better than that. In a cell of twice the area, charge +4 relaxed to other bonds, which is part of its change there.", "HSE06": 1.86, "HISS": 2.19, "TASK": 1.73, "r²SCAN": 1.35}, {"member": "3.9 Å into the Al₀.₂₅Ga₀.₇₅N from interface 2, the N face, (000-1), of Al₀.₂₅Ga₀.₇₅N under SiO₂ (at Ga46, which was bonded to four N)", "note": "In HSE06 these two charges are never the lowest together. In HSE06's charge +4, +3 and +2 a neighbouring N has moved into the vacant site and left its own, which makes another defect. So a level between such a charge and another joins two different defects. In HSE06 these atoms have left their sites in the clean stack, by up to 2.8 Å: in charge +4, N32. The energies and levels of such a charge include that rearrangement.", "HSE06": 1.88, "HISS": 1.72, "TASK": 0.88, "r²SCAN": 0.86}, {"member": "5.8 Å into the Al₀.₂₅Ga₀.₇₅N from interface 1, the metal face, (0001), of Al₀.₂₅Ga₀.₇₅N under SiO₂ (at Ga82, which was bonded to four N)", "note": "In HSE06 these two charges are never the lowest together. In HSE06's charge +4, +3 and +2 a neighbouring N has moved into the vacant site and left its own, which makes another defect. So a level between such a charge and another joins two different defects. A cell of twice the area moves HSE06's energy of charge +3 by -0.21 eV, so the values aren't converged to better than that.", "HSE06": 1.31, "HISS": 1.15, "TASK": 0.27, "r²SCAN": 0.29}], "agreement": {"margin": 0.05, "HISS against HSE06": {"on_each_member's_sign": {"agree": 3, "disagree": 0}, "on_each_pair's_order": {"agree": 2, "disagree": 0, "too_close_to_tell": 1}, "mean_difference": 0.00333, "mean_absolute_difference_as_percent_of_the_mean_size": 12.9, "mean_absolute_difference_in_changes_between_members_as_percent_of_their_mean_size": 86.0}, "TASK against HSE06": {"on_each_member's_sign": {"agree": 3, "disagree": 0}, "on_each_pair's_order": {"agree": 2, "disagree": 0, "too_close_to_tell": 1}, "mean_difference": -0.723, "mean_absolute_difference_as_percent_of_the_mean_size": 43.0, "mean_absolute_difference_in_changes_between_members_as_percent_of_their_mean_size": 159.6}, "r²SCAN against HSE06": {"on_each_member's_sign": {"agree": 3, "disagree": 0}, "on_each_pair's_order": {"agree": 2, "disagree": 0, "too_close_to_tell": 1}, "mean_difference": -0.85, "mean_absolute_difference_as_percent_of_the_mean_size": 50.5, "mean_absolute_difference_in_changes_between_members_as_percent_of_their_mean_size": 89.5}}}, {"quantity": "the level +1/0, in eV over the valence edge of Al₀.₂₅Ga₀.₇₅N", "methods_and_checks": ["Plane-wave PAW DFT, with waves that fade out about a cutoff of 510 eV and end at 561, the one k-point (¼, ¼, ¼) and 0.01 eV of Gaussian smearing. The meta-GGA r²SCAN and the screened hybrid HSE06 each relaxed all the atoms, at a fixed lattice. Each cell is a periodic stack of 200 to 350 atoms or so, and a charge's images are corrected for in a model of layered dielectrics. Each charge has the lowest form that a search found near that site with the charge kept at the defect. Where a level lies outside the stack's gap, one of its charges is only metastable, and may lie several eV over a form that gives its carrier to the bands. A layer's band edges are calculated apart, in the same functional on a k-mesh, and lined up by the potential at its inner atoms. They are the bulk material's, and lack a thin layer's confinement, though a monolayer's are those of the lone sheet. A crystal's have r²SCAN's shift from spin–orbit coupling, which nothing else has, and a glass's lie in the tails of its bands. Against 10 measured levels of dangling bonds at Si and SiC under SiO₂, HSE06 was 0.58 eV off on average (28% of the gap). That failed our check, as it did no better between like cases than predicting no change. On Si its +1/0 levels were on average 0.31 eV too low (28%), and its 0/−1 levels 0.13 eV too high (12%). On SiC those of a C adatom over a second-layer C, which may not be the measured centre, were 2.01 eV too high (62%). On the hollow site, which was tried afterwards, its +1/0 level was 0.43 eV too low (13%), and its 0/−1 level 0.92 eV too high (28%). Against 46 measured levels of main-group defects in bulk crystals, placed in the middle of such stacks' channels, HSE06 gave a value for 43, and was 0.13 eV off on average (7% of the gap). That missed our marks, but beat predicting no change between like cases. Against 24 measured levels of transition metals placed likewise, HSE06 was 0.18 eV off on average (13% of the gap). That passed our check. Against 9 measured levels in insulators, which are less surely assigned, HSE06 gave a value for 7, and was 0.54 eV off on average (8% of the insulator's calculated gap), mostly too low. That missed our marks, but beat predicting no change between like cases. Against 36 measured valence offsets at insulators, HSE06 was 0.73 eV off on average (36% of their size), mostly too low. That missed our marks, but beat predicting no change between like cases. HSE06's isotropic hyperfine couplings were a median of 22% from 9 measured ones. That missed our marks, but beat predicting no change between like cases."], "members": [{"member": "1.2 Å into the Al₀.₂₅Ga₀.₇₅N from interface 2, the N face, (000-1), of Al₀.₂₅Ga₀.₇₅N under SiO₂ (at Ga24, which was bonded to four N)", "note": "In HSE06 these two charges are never the lowest together. In HSE06's charge +4 and +3 a neighbouring N has moved into the vacant site and left its own, which makes another defect. So a level between such a charge and another joins two different defects. In HSE06's charge −1, −2 and −3 a neighbouring Si has moved into the vacant site and left its own, which makes another defect. So a level between such a charge and another joins two different defects. In HSE06 these atoms have left their sites in the clean stack, by up to 3.1 Å: in charge +4 and +3, N6, Ga157, O170 and O246; in charge +2 and +1, N6, O170 and O246; in charge 0, N6 and O170. The energies and levels of such a charge include that rearrangement. A cell of twice the area moves HSE06's energy of charge +4 by -0.68 eV, +3 by -0.72 eV, +2 by -0.66 eV, +1 by -0.49 eV, 0 by -0.62 eV, −2 by -0.16 eV and −3 by -0.18 eV, so the values aren't converged to better than that. In a cell of twice the area, charge +4 relaxed to other bonds, which is part of its change there.", "HSE06": 2.03, "HISS": 2.51, "TASK": 1.38, "r²SCAN": 1.4}, {"member": "3.9 Å into the Al₀.₂₅Ga₀.₇₅N from interface 2, the N face, (000-1), of Al₀.₂₅Ga₀.₇₅N under SiO₂ (at Ga46, which was bonded to four N)", "note": "In HSE06 these two charges are never the lowest together. In HSE06's charge +4, +3 and +2 a neighbouring N has moved into the vacant site and left its own, which makes another defect. So a level between such a charge and another joins two different defects. In HSE06 these atoms have left their sites in the clean stack, by up to 2.8 Å: in charge +4, N32. The energies and levels of such a charge include that rearrangement.", "HSE06": 0.87, "HISS": 1.42, "TASK": 0.25, "r²SCAN": 0.22}, {"member": "5.8 Å into the Al₀.₂₅Ga₀.₇₅N from interface 1, the metal face, (0001), of Al₀.₂₅Ga₀.₇₅N under SiO₂ (at Ga82, which was bonded to four N)", "note": "In HSE06 these two charges are never the lowest together. In HSE06's charge +4, +3 and +2 a neighbouring N has moved into the vacant site and left its own, which makes another defect. So a level between such a charge and another joins two different defects. A cell of twice the area moves HSE06's energy of charge +3 by -0.21 eV, so the values aren't converged to better than that.", "HSE06": 0.6, "HISS": 0.93, "TASK": 0.21, "r²SCAN": 0.09}], "agreement": {"margin": 0.05, "HISS against HSE06": {"on_each_member's_sign": {"agree": 3, "disagree": 0}, "on_each_pair's_order": {"agree": 3, "disagree": 0}, "mean_difference": 0.453, "mean_absolute_difference_as_percent_of_the_mean_size": 38.9, "mean_absolute_difference_in_changes_between_members_as_percent_of_their_mean_size": 15.4}, "TASK against HSE06": {"on_each_member's_sign": {"agree": 3, "disagree": 0}, "on_each_pair's_order": {"agree": 2, "disagree": 0, "too_close_to_tell": 1}, "mean_difference": -0.553, "mean_absolute_difference_as_percent_of_the_mean_size": 47.4, "mean_absolute_difference_in_changes_between_members_as_percent_of_their_mean_size": 18.2}, "r²SCAN against HSE06": {"on_each_member's_sign": {"agree": 3, "disagree": 0}, "on_each_pair's_order": {"agree": 3, "disagree": 0}, "mean_difference": -0.597, "mean_absolute_difference_as_percent_of_the_mean_size": 51.1, "mean_absolute_difference_in_changes_between_members_as_percent_of_their_mean_size": 9.8}}}, {"quantity": "the level 0/−1, in eV over the valence edge of Al₀.₂₅Ga₀.₇₅N", "methods_and_checks": ["Plane-wave PAW DFT, with waves that fade out about a cutoff of 510 eV and end at 561, the one k-point (¼, ¼, ¼) and 0.01 eV of Gaussian smearing. The meta-GGA r²SCAN and the screened hybrid HSE06 each relaxed all the atoms, at a fixed lattice. Each cell is a periodic stack of 200 to 350 atoms or so, and a charge's images are corrected for in a model of layered dielectrics. Each charge has the lowest form that a search found near that site with the charge kept at the defect. Where a level lies outside the stack's gap, one of its charges is only metastable, and may lie several eV over a form that gives its carrier to the bands. A layer's band edges are calculated apart, in the same functional on a k-mesh, and lined up by the potential at its inner atoms. They are the bulk material's, and lack a thin layer's confinement, though a monolayer's are those of the lone sheet. A crystal's have r²SCAN's shift from spin–orbit coupling, which nothing else has, and a glass's lie in the tails of its bands. Against 10 measured levels of dangling bonds at Si and SiC under SiO₂, HSE06 was 0.58 eV off on average (28% of the gap). That failed our check, as it did no better between like cases than predicting no change. On Si its +1/0 levels were on average 0.31 eV too low (28%), and its 0/−1 levels 0.13 eV too high (12%). On SiC those of a C adatom over a second-layer C, which may not be the measured centre, were 2.01 eV too high (62%). On the hollow site, which was tried afterwards, its +1/0 level was 0.43 eV too low (13%), and its 0/−1 level 0.92 eV too high (28%). Against 46 measured levels of main-group defects in bulk crystals, placed in the middle of such stacks' channels, HSE06 gave a value for 43, and was 0.13 eV off on average (7% of the gap). That missed our marks, but beat predicting no change between like cases. Against 24 measured levels of transition metals placed likewise, HSE06 was 0.18 eV off on average (13% of the gap). That passed our check. Against 9 measured levels in insulators, which are less surely assigned, HSE06 gave a value for 7, and was 0.54 eV off on average (8% of the insulator's calculated gap), mostly too low. That missed our marks, but beat predicting no change between like cases. Against 36 measured valence offsets at insulators, HSE06 was 0.73 eV off on average (36% of their size), mostly too low. That missed our marks, but beat predicting no change between like cases. HSE06's isotropic hyperfine couplings were a median of 22% from 9 measured ones. That missed our marks, but beat predicting no change between like cases."], "members": [{"member": "1.2 Å into the Al₀.₂₅Ga₀.₇₅N from interface 2, the N face, (000-1), of Al₀.₂₅Ga₀.₇₅N under SiO₂ (at Ga24, which was bonded to four N)", "note": "In HSE06 these two charges are never the lowest together. In HSE06's charge +4 and +3 a neighbouring N has moved into the vacant site and left its own, which makes another defect. So a level between such a charge and another joins two different defects. In HSE06's charge −1, −2 and −3 a neighbouring Si has moved into the vacant site and left its own, which makes another defect. So a level between such a charge and another joins two different defects. In HSE06 these atoms have left their sites in the clean stack, by up to 3.1 Å: in charge +4 and +3, N6, Ga157, O170 and O246; in charge +2 and +1, N6, O170 and O246; in charge 0, N6 and O170. The energies and levels of such a charge include that rearrangement. A cell of twice the area moves HSE06's energy of charge +4 by -0.68 eV, +3 by -0.72 eV, +2 by -0.66 eV, +1 by -0.49 eV, 0 by -0.62 eV, −2 by -0.16 eV and −3 by -0.18 eV, so the values aren't converged to better than that. In a cell of twice the area, charge +4 relaxed to other bonds, which is part of its change there.", "HSE06": 2.04, "HISS": 2.26, "TASK": 1.33, "r²SCAN": 1.06}, {"member": "3.9 Å into the Al₀.₂₅Ga₀.₇₅N from interface 2, the N face, (000-1), of Al₀.₂₅Ga₀.₇₅N under SiO₂ (at Ga46, which was bonded to four N)", "note": "In HSE06's charge +4, +3 and +2 a neighbouring N has moved into the vacant site and left its own, which makes another defect. So a level between such a charge and another joins two different defects. In HSE06 these atoms have left their sites in the clean stack, by up to 2.8 Å: in charge +4, N32. The energies and levels of such a charge include that rearrangement.", "HSE06": 1.52, "HISS": 1.86, "TASK": 1.09, "r²SCAN": 1.06}, {"member": "5.8 Å into the Al₀.₂₅Ga₀.₇₅N from interface 1, the metal face, (0001), of Al₀.₂₅Ga₀.₇₅N under SiO₂ (at Ga82, which was bonded to four N)", "note": "In HSE06's charge +4, +3 and +2 a neighbouring N has moved into the vacant site and left its own, which makes another defect. So a level between such a charge and another joins two different defects. A cell of twice the area moves HSE06's energy of charge +3 by -0.21 eV, so the values aren't converged to better than that.", "HSE06": 1.17, "HISS": 1.65, "TASK": 0.57, "r²SCAN": 0.65}], "agreement": {"margin": 0.05, "HISS against HSE06": {"on_each_member's_sign": {"agree": 3, "disagree": 0}, "on_each_pair's_order": {"agree": 3, "disagree": 0}, "mean_difference": 0.347, "mean_absolute_difference_as_percent_of_the_mean_size": 22.0, "mean_absolute_difference_in_changes_between_members_as_percent_of_their_mean_size": 29.9}, "TASK against HSE06": {"on_each_member's_sign": {"agree": 3, "disagree": 0}, "on_each_pair's_order": {"agree": 3, "disagree": 0}, "mean_difference": -0.58, "mean_absolute_difference_as_percent_of_the_mean_size": 36.8, "mean_absolute_difference_in_changes_between_members_as_percent_of_their_mean_size": 32.2}, "r²SCAN against HSE06": {"on_each_member's_sign": {"agree": 3, "disagree": 0}, "on_each_pair's_order": {"agree": 2, "disagree": 0, "too_close_to_tell": 1}, "mean_difference": -0.653, "mean_absolute_difference_as_percent_of_the_mean_size": 41.4, "mean_absolute_difference_in_changes_between_members_as_percent_of_their_mean_size": 59.8}}}, {"quantity": "the level −1/−2, in eV over the valence edge of Al₀.₂₅Ga₀.₇₅N", "methods_and_checks": ["Plane-wave PAW DFT, with waves that fade out about a cutoff of 510 eV and end at 561, the one k-point (¼, ¼, ¼) and 0.01 eV of Gaussian smearing. The meta-GGA r²SCAN and the screened hybrid HSE06 each relaxed all the atoms, at a fixed lattice. Each cell is a periodic stack of 200 to 350 atoms or so, and a charge's images are corrected for in a model of layered dielectrics. Each charge has the lowest form that a search found near that site with the charge kept at the defect. Where a level lies outside the stack's gap, one of its charges is only metastable, and may lie several eV over a form that gives its carrier to the bands. A layer's band edges are calculated apart, in the same functional on a k-mesh, and lined up by the potential at its inner atoms. They are the bulk material's, and lack a thin layer's confinement, though a monolayer's are those of the lone sheet. A crystal's have r²SCAN's shift from spin–orbit coupling, which nothing else has, and a glass's lie in the tails of its bands. Against 10 measured levels of dangling bonds at Si and SiC under SiO₂, HSE06 was 0.58 eV off on average (28% of the gap). That failed our check, as it did no better between like cases than predicting no change. On Si its +1/0 levels were on average 0.31 eV too low (28%), and its 0/−1 levels 0.13 eV too high (12%). On SiC those of a C adatom over a second-layer C, which may not be the measured centre, were 2.01 eV too high (62%). On the hollow site, which was tried afterwards, its +1/0 level was 0.43 eV too low (13%), and its 0/−1 level 0.92 eV too high (28%). Against 46 measured levels of main-group defects in bulk crystals, placed in the middle of such stacks' channels, HSE06 gave a value for 43, and was 0.13 eV off on average (7% of the gap). That missed our marks, but beat predicting no change between like cases. Against 24 measured levels of transition metals placed likewise, HSE06 was 0.18 eV off on average (13% of the gap). That passed our check. Against 9 measured levels in insulators, which are less surely assigned, HSE06 gave a value for 7, and was 0.54 eV off on average (8% of the insulator's calculated gap), mostly too low. That missed our marks, but beat predicting no change between like cases. Against 36 measured valence offsets at insulators, HSE06 was 0.73 eV off on average (36% of their size), mostly too low. That missed our marks, but beat predicting no change between like cases. HSE06's isotropic hyperfine couplings were a median of 22% from 9 measured ones. That missed our marks, but beat predicting no change between like cases."], "members": [{"member": "1.2 Å into the Al₀.₂₅Ga₀.₇₅N from interface 2, the N face, (000-1), of Al₀.₂₅Ga₀.₇₅N under SiO₂ (at Ga24, which was bonded to four N)", "note": "In HSE06 these two charges are never the lowest together. In HSE06's charge +4 and +3 a neighbouring N has moved into the vacant site and left its own, which makes another defect. So a level between such a charge and another joins two different defects. In HSE06's charge −1, −2 and −3 a neighbouring Si has moved into the vacant site and left its own, which makes another defect. So a level between such a charge and another joins two different defects. In HSE06 these atoms have left their sites in the clean stack, by up to 3.1 Å: in charge +4 and +3, N6, Ga157, O170 and O246; in charge +2 and +1, N6, O170 and O246; in charge 0, N6 and O170. The energies and levels of such a charge include that rearrangement. A cell of twice the area moves HSE06's energy of charge +4 by -0.68 eV, +3 by -0.72 eV, +2 by -0.66 eV, +1 by -0.49 eV, 0 by -0.62 eV, −2 by -0.16 eV and −3 by -0.18 eV, so the values aren't converged to better than that. In a cell of twice the area, charge +4 relaxed to other bonds, which is part of its change there.", "HSE06": 1.96, "HISS": 2.33, "TASK": 1.51, "r²SCAN": 1.52}, {"member": "3.9 Å into the Al₀.₂₅Ga₀.₇₅N from interface 2, the N face, (000-1), of Al₀.₂₅Ga₀.₇₅N under SiO₂ (at Ga46, which was bonded to four N)", "note": "In HSE06's charge +4, +3 and +2 a neighbouring N has moved into the vacant site and left its own, which makes another defect. So a level between such a charge and another joins two different defects. In HSE06 these atoms have left their sites in the clean stack, by up to 2.8 Å: in charge +4, N32. The energies and levels of such a charge include that rearrangement.", "HSE06": 1.95, "HISS": 2.29, "TASK": 1.58, "r²SCAN": 1.6}, {"member": "5.8 Å into the Al₀.₂₅Ga₀.₇₅N from interface 1, the metal face, (0001), of Al₀.₂₅Ga₀.₇₅N under SiO₂ (at Ga82, which was bonded to four N)", "note": "In HSE06's charge +4, +3 and +2 a neighbouring N has moved into the vacant site and left its own, which makes another defect. So a level between such a charge and another joins two different defects. A cell of twice the area moves HSE06's energy of charge +3 by -0.21 eV, so the values aren't converged to better than that.", "HSE06": 1.89, "HISS": 2.35, "TASK": 1.37, "r²SCAN": 1.4}], "agreement": {"margin": 0.05, "HISS against HSE06": {"on_each_member's_sign": {"agree": 3, "disagree": 0}, "on_each_pair's_order": {"agree": 0, "disagree": 1, "too_close_to_tell": 2}, "mean_difference": 0.39, "mean_absolute_difference_as_percent_of_the_mean_size": 20.2, "mean_absolute_difference_in_changes_between_members_as_percent_of_their_mean_size": null}, "TASK against HSE06": {"on_each_member's_sign": {"agree": 3, "disagree": 0}, "on_each_pair's_order": {"agree": 2, "disagree": 0, "too_close_to_tell": 1}, "mean_difference": -0.447, "mean_absolute_difference_as_percent_of_the_mean_size": 23.1, "mean_absolute_difference_in_changes_between_members_as_percent_of_their_mean_size": null}, "r²SCAN against HSE06": {"on_each_member's_sign": {"agree": 3, "disagree": 0}, "on_each_pair's_order": {"agree": 2, "disagree": 0, "too_close_to_tell": 1}, "mean_difference": -0.427, "mean_absolute_difference_as_percent_of_the_mean_size": 22.1, "mean_absolute_difference_in_changes_between_members_as_percent_of_their_mean_size": null}}}, {"quantity": "the level −2/−3, in eV over the valence edge of Al₀.₂₅Ga₀.₇₅N", "methods_and_checks": ["Plane-wave PAW DFT, with waves that fade out about a cutoff of 510 eV and end at 561, the one k-point (¼, ¼, ¼) and 0.01 eV of Gaussian smearing. The meta-GGA r²SCAN and the screened hybrid HSE06 each relaxed all the atoms, at a fixed lattice. Each cell is a periodic stack of 200 to 350 atoms or so, and a charge's images are corrected for in a model of layered dielectrics. Each charge has the lowest form that a search found near that site with the charge kept at the defect. Where a level lies outside the stack's gap, one of its charges is only metastable, and may lie several eV over a form that gives its carrier to the bands. A layer's band edges are calculated apart, in the same functional on a k-mesh, and lined up by the potential at its inner atoms. They are the bulk material's, and lack a thin layer's confinement, though a monolayer's are those of the lone sheet. A crystal's have r²SCAN's shift from spin–orbit coupling, which nothing else has, and a glass's lie in the tails of its bands. Against 10 measured levels of dangling bonds at Si and SiC under SiO₂, HSE06 was 0.58 eV off on average (28% of the gap). That failed our check, as it did no better between like cases than predicting no change. On Si its +1/0 levels were on average 0.31 eV too low (28%), and its 0/−1 levels 0.13 eV too high (12%). On SiC those of a C adatom over a second-layer C, which may not be the measured centre, were 2.01 eV too high (62%). On the hollow site, which was tried afterwards, its +1/0 level was 0.43 eV too low (13%), and its 0/−1 level 0.92 eV too high (28%). Against 46 measured levels of main-group defects in bulk crystals, placed in the middle of such stacks' channels, HSE06 gave a value for 43, and was 0.13 eV off on average (7% of the gap). That missed our marks, but beat predicting no change between like cases. Against 24 measured levels of transition metals placed likewise, HSE06 was 0.18 eV off on average (13% of the gap). That passed our check. Against 9 measured levels in insulators, which are less surely assigned, HSE06 gave a value for 7, and was 0.54 eV off on average (8% of the insulator's calculated gap), mostly too low. That missed our marks, but beat predicting no change between like cases. Against 36 measured valence offsets at insulators, HSE06 was 0.73 eV off on average (36% of their size), mostly too low. That missed our marks, but beat predicting no change between like cases. HSE06's isotropic hyperfine couplings were a median of 22% from 9 measured ones. That missed our marks, but beat predicting no change between like cases."], "members": [{"member": "1.2 Å into the Al₀.₂₅Ga₀.₇₅N from interface 2, the N face, (000-1), of Al₀.₂₅Ga₀.₇₅N under SiO₂ (at Ga24, which was bonded to four N)", "note": "In HSE06's charge +4 and +3 a neighbouring N has moved into the vacant site and left its own, which makes another defect. So a level between such a charge and another joins two different defects. In HSE06's charge −1, −2 and −3 a neighbouring Si has moved into the vacant site and left its own, which makes another defect. So a level between such a charge and another joins two different defects. In HSE06 these atoms have left their sites in the clean stack, by up to 3.1 Å: in charge +4 and +3, N6, Ga157, O170 and O246; in charge +2 and +1, N6, O170 and O246; in charge 0, N6 and O170. The energies and levels of such a charge include that rearrangement. A cell of twice the area moves HSE06's energy of charge +4 by -0.68 eV, +3 by -0.72 eV, +2 by -0.66 eV, +1 by -0.49 eV, 0 by -0.62 eV, −2 by -0.16 eV and −3 by -0.18 eV, so the values aren't converged to better than that. In a cell of twice the area, charge +4 relaxed to other bonds, which is part of its change there.", "HSE06": 2.71, "HISS": 3.1, "TASK": 2.18, "r²SCAN": 2.26}, {"member": "3.9 Å into the Al₀.₂₅Ga₀.₇₅N from interface 2, the N face, (000-1), of Al₀.₂₅Ga₀.₇₅N under SiO₂ (at Ga46, which was bonded to four N)", "note": "In HSE06's charge +4, +3 and +2 a neighbouring N has moved into the vacant site and left its own, which makes another defect. So a level between such a charge and another joins two different defects. In HSE06 these atoms have left their sites in the clean stack, by up to 2.8 Å: in charge +4, N32. The energies and levels of such a charge include that rearrangement.", "HSE06": 2.48, "HISS": 2.94, "TASK": 1.95, "r²SCAN": 2.0}, {"member": "5.8 Å into the Al₀.₂₅Ga₀.₇₅N from interface 1, the metal face, (0001), of Al₀.₂₅Ga₀.₇₅N under SiO₂ (at Ga82, which was bonded to four N)", "note": "In HSE06's charge +4, +3 and +2 a neighbouring N has moved into the vacant site and left its own, which makes another defect. So a level between such a charge and another joins two different defects. A cell of twice the area moves HSE06's energy of charge +3 by -0.21 eV, so the values aren't converged to better than that.", "HSE06": 2.37, "HISS": 2.84, "TASK": 1.83, "r²SCAN": 1.89}], "agreement": {"margin": 0.05, "HISS against HSE06": {"on_each_member's_sign": {"agree": 3, "disagree": 0}, "on_each_pair's_order": {"agree": 3, "disagree": 0}, "mean_difference": 0.44, "mean_absolute_difference_as_percent_of_the_mean_size": 17.5, "mean_absolute_difference_in_changes_between_members_as_percent_of_their_mean_size": 23.5}, "TASK against HSE06": {"on_each_member's_sign": {"agree": 3, "disagree": 0}, "on_each_pair's_order": {"agree": 3, "disagree": 0}, "mean_difference": -0.533, "mean_absolute_difference_as_percent_of_the_mean_size": 21.2, "mean_absolute_difference_in_changes_between_members_as_percent_of_their_mean_size": 2.9}, "r²SCAN against HSE06": {"on_each_member's_sign": {"agree": 3, "disagree": 0}, "on_each_pair's_order": {"agree": 3, "disagree": 0}, "mean_difference": -0.47, "mean_absolute_difference_as_percent_of_the_mean_size": 18.7, "mean_absolute_difference_in_changes_between_members_as_percent_of_their_mean_size": 8.8}}}, {"quantity": "the formation energy of charge +4, in eV, with atoms exchanged with their elements and the Fermi level at the valence edge of Al₀.₂₅Ga₀.₇₅N", "methods_and_checks": ["Plane-wave PAW DFT, with waves that fade out about a cutoff of 510 eV and end at 561, the one k-point (¼, ¼, ¼) and 0.01 eV of Gaussian smearing. The meta-GGA r²SCAN and the screened hybrid HSE06 each relaxed all the atoms, at a fixed lattice. Each cell is a periodic stack of 200 to 350 atoms or so, and a charge's images are corrected for in a model of layered dielectrics. Each charge has the lowest form that a search found near that site with the charge kept at the defect. Where a level lies outside the stack's gap, one of its charges is only metastable, and may lie several eV over a form that gives its carrier to the bands. A layer's band edges are calculated apart, in the same functional on a k-mesh, and lined up by the potential at its inner atoms. They are the bulk material's, and lack a thin layer's confinement, though a monolayer's are those of the lone sheet. A crystal's have r²SCAN's shift from spin–orbit coupling, which nothing else has, and a glass's lie in the tails of its bands. Against 10 measured levels of dangling bonds at Si and SiC under SiO₂, HSE06 was 0.58 eV off on average (28% of the gap). That failed our check, as it did no better between like cases than predicting no change. On Si its +1/0 levels were on average 0.31 eV too low (28%), and its 0/−1 levels 0.13 eV too high (12%). On SiC those of a C adatom over a second-layer C, which may not be the measured centre, were 2.01 eV too high (62%). On the hollow site, which was tried afterwards, its +1/0 level was 0.43 eV too low (13%), and its 0/−1 level 0.92 eV too high (28%). Against 46 measured levels of main-group defects in bulk crystals, placed in the middle of such stacks' channels, HSE06 gave a value for 43, and was 0.13 eV off on average (7% of the gap). That missed our marks, but beat predicting no change between like cases. Against 24 measured levels of transition metals placed likewise, HSE06 was 0.18 eV off on average (13% of the gap). That passed our check. Against 9 measured levels in insulators, which are less surely assigned, HSE06 gave a value for 7, and was 0.54 eV off on average (8% of the insulator's calculated gap), mostly too low. That missed our marks, but beat predicting no change between like cases. Against 36 measured valence offsets at insulators, HSE06 was 0.73 eV off on average (36% of their size), mostly too low. That missed our marks, but beat predicting no change between like cases. HSE06's isotropic hyperfine couplings were a median of 22% from 9 measured ones. That missed our marks, but beat predicting no change between like cases."], "members": [{"member": "1.2 Å into the Al₀.₂₅Ga₀.₇₅N from interface 2, the N face, (000-1), of Al₀.₂₅Ga₀.₇₅N under SiO₂ (at Ga24, which was bonded to four N)", "note": "In HSE06's charge +4 and +3 a neighbouring N has moved into the vacant site and left its own, which makes another defect. So a level between such a charge and another joins two different defects. In HSE06's charge −1, −2 and −3 a neighbouring Si has moved into the vacant site and left its own, which makes another defect. So a level between such a charge and another joins two different defects. In HSE06 these atoms have left their sites in the clean stack, by up to 3.1 Å: in charge +4 and +3, N6, Ga157, O170 and O246; in charge +2 and +1, N6, O170 and O246; in charge 0, N6 and O170. The energies and levels of such a charge include that rearrangement. A cell of twice the area moves HSE06's energy of charge +4 by -0.68 eV, +3 by -0.72 eV, +2 by -0.66 eV, +1 by -0.49 eV, 0 by -0.62 eV, −2 by -0.16 eV and −3 by -0.18 eV, so the values aren't converged to better than that. In a cell of twice the area, charge +4 relaxed to other bonds, which is part of its change there.", "HSE06": 1.09, "HISS": 0.02}, {"member": "3.9 Å into the Al₀.₂₅Ga₀.₇₅N from interface 2, the N face, (000-1), of Al₀.₂₅Ga₀.₇₅N under SiO₂ (at Ga46, which was bonded to four N)", "note": "In HSE06's charge +4, +3 and +2 a neighbouring N has moved into the vacant site and left its own, which makes another defect. So a level between such a charge and another joins two different defects. In HSE06 these atoms have left their sites in the clean stack, by up to 2.8 Å: in charge +4, N32. The energies and levels of such a charge include that rearrangement.", "HSE06": 4.33, "HISS": 3.33, "r²SCAN": 6.79}, {"member": "5.8 Å into the Al₀.₂₅Ga₀.₇₅N from interface 1, the metal face, (0001), of Al₀.₂₅Ga₀.₇₅N under SiO₂ (at Ga82, which was bonded to four N)", "note": "In HSE06's charge +4, +3 and +2 a neighbouring N has moved into the vacant site and left its own, which makes another defect. So a level between such a charge and another joins two different defects. A cell of twice the area moves HSE06's energy of charge +3 by -0.21 eV, so the values aren't converged to better than that.", "HSE06": 5.12, "HISS": 4.22, "r²SCAN": 7.33}], "agreement": {"margin": 0.05, "all methods": {"on_each_member's_sign": {"agree": 2, "disagree": 0, "too_close_to_tell": 1}, "on_each_pair's_order": {"agree": 3, "disagree": 0}}, "HISS against HSE06": {"on_each_member's_sign": {"agree": 2, "disagree": 0, "too_close_to_tell": 1}, "on_each_pair's_order": {"agree": 3, "disagree": 0}, "mean_difference": -0.99, "mean_absolute_difference_as_percent_of_the_mean_size": 28.2, "mean_absolute_difference_in_changes_between_members_as_percent_of_their_mean_size": 4.2}, "r²SCAN against HSE06": {"on_each_member's_sign": {"agree": 2, "disagree": 0}, "on_each_pair's_order": {"agree": 1, "disagree": 0}, "mean_difference": 2.33, "mean_absolute_difference_as_percent_of_the_mean_size": 49.4, "mean_absolute_difference_in_changes_between_members_as_percent_of_their_mean_size": 31.6}}}, {"quantity": "the formation energy of charge +3, in eV, with atoms exchanged with their elements and the Fermi level at the valence edge of Al₀.₂₅Ga₀.₇₅N", "methods_and_checks": ["Plane-wave PAW DFT, with waves that fade out about a cutoff of 510 eV and end at 561, the one k-point (¼, ¼, ¼) and 0.01 eV of Gaussian smearing. The meta-GGA r²SCAN and the screened hybrid HSE06 each relaxed all the atoms, at a fixed lattice. Each cell is a periodic stack of 200 to 350 atoms or so, and a charge's images are corrected for in a model of layered dielectrics. Each charge has the lowest form that a search found near that site with the charge kept at the defect. Where a level lies outside the stack's gap, one of its charges is only metastable, and may lie several eV over a form that gives its carrier to the bands. A layer's band edges are calculated apart, in the same functional on a k-mesh, and lined up by the potential at its inner atoms. They are the bulk material's, and lack a thin layer's confinement, though a monolayer's are those of the lone sheet. A crystal's have r²SCAN's shift from spin–orbit coupling, which nothing else has, and a glass's lie in the tails of its bands. Against 10 measured levels of dangling bonds at Si and SiC under SiO₂, HSE06 was 0.58 eV off on average (28% of the gap). That failed our check, as it did no better between like cases than predicting no change. On Si its +1/0 levels were on average 0.31 eV too low (28%), and its 0/−1 levels 0.13 eV too high (12%). On SiC those of a C adatom over a second-layer C, which may not be the measured centre, were 2.01 eV too high (62%). On the hollow site, which was tried afterwards, its +1/0 level was 0.43 eV too low (13%), and its 0/−1 level 0.92 eV too high (28%). Against 46 measured levels of main-group defects in bulk crystals, placed in the middle of such stacks' channels, HSE06 gave a value for 43, and was 0.13 eV off on average (7% of the gap). That missed our marks, but beat predicting no change between like cases. Against 24 measured levels of transition metals placed likewise, HSE06 was 0.18 eV off on average (13% of the gap). That passed our check. Against 9 measured levels in insulators, which are less surely assigned, HSE06 gave a value for 7, and was 0.54 eV off on average (8% of the insulator's calculated gap), mostly too low. That missed our marks, but beat predicting no change between like cases. Against 36 measured valence offsets at insulators, HSE06 was 0.73 eV off on average (36% of their size), mostly too low. That missed our marks, but beat predicting no change between like cases. HSE06's isotropic hyperfine couplings were a median of 22% from 9 measured ones. That missed our marks, but beat predicting no change between like cases."], "members": [{"member": "1.2 Å into the Al₀.₂₅Ga₀.₇₅N from interface 2, the N face, (000-1), of Al₀.₂₅Ga₀.₇₅N under SiO₂ (at Ga24, which was bonded to four N)", "note": "In HSE06's charge +4 and +3 a neighbouring N has moved into the vacant site and left its own, which makes another defect. So a level between such a charge and another joins two different defects. In HSE06's charge −1, −2 and −3 a neighbouring Si has moved into the vacant site and left its own, which makes another defect. So a level between such a charge and another joins two different defects. In HSE06 these atoms have left their sites in the clean stack, by up to 3.1 Å: in charge +4 and +3, N6, Ga157, O170 and O246; in charge +2 and +1, N6, O170 and O246; in charge 0, N6 and O170. The energies and levels of such a charge include that rearrangement. A cell of twice the area moves HSE06's energy of charge +4 by -0.68 eV, +3 by -0.72 eV, +2 by -0.66 eV, +1 by -0.49 eV, 0 by -0.62 eV, −2 by -0.16 eV and −3 by -0.18 eV, so the values aren't converged to better than that. In a cell of twice the area, charge +4 relaxed to other bonds, which is part of its change there.", "HSE06": 1.07, "HISS": 0.47, "r²SCAN": 2.92}, {"member": "3.9 Å into the Al₀.₂₅Ga₀.₇₅N from interface 2, the N face, (000-1), of Al₀.₂₅Ga₀.₇₅N under SiO₂ (at Ga46, which was bonded to four N)", "note": "In HSE06's charge +4, +3 and +2 a neighbouring N has moved into the vacant site and left its own, which makes another defect. So a level between such a charge and another joins two different defects. In HSE06 these atoms have left their sites in the clean stack, by up to 2.8 Å: in charge +4, N32. The energies and levels of such a charge include that rearrangement.", "HSE06": 4.16, "HISS": 3.6, "r²SCAN": 6.04}, {"member": "5.8 Å into the Al₀.₂₅Ga₀.₇₅N from interface 1, the metal face, (0001), of Al₀.₂₅Ga₀.₇₅N under SiO₂ (at Ga82, which was bonded to four N)", "note": "In HSE06's charge +4, +3 and +2 a neighbouring N has moved into the vacant site and left its own, which makes another defect. So a level between such a charge and another joins two different defects. A cell of twice the area moves HSE06's energy of charge +3 by -0.21 eV, so the values aren't converged to better than that.", "HSE06": 5.02, "HISS": 4.6, "r²SCAN": 6.67}], "agreement": {"margin": 0.05, "all methods": {"on_each_member's_sign": {"agree": 3, "disagree": 0}, "on_each_pair's_order": {"agree": 3, "disagree": 0}}, "HISS against HSE06": {"on_each_member's_sign": {"agree": 3, "disagree": 0}, "on_each_pair's_order": {"agree": 3, "disagree": 0}, "mean_difference": -0.527, "mean_absolute_difference_as_percent_of_the_mean_size": 15.4, "mean_absolute_difference_in_changes_between_members_as_percent_of_their_mean_size": 4.6}, "r²SCAN against HSE06": {"on_each_member's_sign": {"agree": 3, "disagree": 0}, "on_each_pair's_order": {"agree": 3, "disagree": 0}, "mean_difference": 1.79, "mean_absolute_difference_as_percent_of_the_mean_size": 52.5, "mean_absolute_difference_in_changes_between_members_as_percent_of_their_mean_size": 5.8}}}, {"quantity": "the formation energy of charge +2, in eV, with atoms exchanged with their elements and the Fermi level at the valence edge of Al₀.₂₅Ga₀.₇₅N", "methods_and_checks": ["Plane-wave PAW DFT, with waves that fade out about a cutoff of 510 eV and end at 561, the one k-point (¼, ¼, ¼) and 0.01 eV of Gaussian smearing. The meta-GGA r²SCAN and the screened hybrid HSE06 each relaxed all the atoms, at a fixed lattice. Each cell is a periodic stack of 200 to 350 atoms or so, and a charge's images are corrected for in a model of layered dielectrics. Each charge has the lowest form that a search found near that site with the charge kept at the defect. Where a level lies outside the stack's gap, one of its charges is only metastable, and may lie several eV over a form that gives its carrier to the bands. A layer's band edges are calculated apart, in the same functional on a k-mesh, and lined up by the potential at its inner atoms. They are the bulk material's, and lack a thin layer's confinement, though a monolayer's are those of the lone sheet. A crystal's have r²SCAN's shift from spin–orbit coupling, which nothing else has, and a glass's lie in the tails of its bands. Against 10 measured levels of dangling bonds at Si and SiC under SiO₂, HSE06 was 0.58 eV off on average (28% of the gap). That failed our check, as it did no better between like cases than predicting no change. On Si its +1/0 levels were on average 0.31 eV too low (28%), and its 0/−1 levels 0.13 eV too high (12%). On SiC those of a C adatom over a second-layer C, which may not be the measured centre, were 2.01 eV too high (62%). On the hollow site, which was tried afterwards, its +1/0 level was 0.43 eV too low (13%), and its 0/−1 level 0.92 eV too high (28%). Against 46 measured levels of main-group defects in bulk crystals, placed in the middle of such stacks' channels, HSE06 gave a value for 43, and was 0.13 eV off on average (7% of the gap). That missed our marks, but beat predicting no change between like cases. Against 24 measured levels of transition metals placed likewise, HSE06 was 0.18 eV off on average (13% of the gap). That passed our check. Against 9 measured levels in insulators, which are less surely assigned, HSE06 gave a value for 7, and was 0.54 eV off on average (8% of the insulator's calculated gap), mostly too low. That missed our marks, but beat predicting no change between like cases. Against 36 measured valence offsets at insulators, HSE06 was 0.73 eV off on average (36% of their size), mostly too low. That missed our marks, but beat predicting no change between like cases. HSE06's isotropic hyperfine couplings were a median of 22% from 9 measured ones. That missed our marks, but beat predicting no change between like cases."], "members": [{"member": "1.2 Å into the Al₀.₂₅Ga₀.₇₅N from interface 2, the N face, (000-1), of Al₀.₂₅Ga₀.₇₅N under SiO₂ (at Ga24, which was bonded to four N)", "note": "In HSE06's charge +4 and +3 a neighbouring N has moved into the vacant site and left its own, which makes another defect. So a level between such a charge and another joins two different defects. In HSE06's charge −1, −2 and −3 a neighbouring Si has moved into the vacant site and left its own, which makes another defect. So a level between such a charge and another joins two different defects. In HSE06 these atoms have left their sites in the clean stack, by up to 3.1 Å: in charge +4 and +3, N6, Ga157, O170 and O246; in charge +2 and +1, N6, O170 and O246; in charge 0, N6 and O170. The energies and levels of such a charge include that rearrangement. A cell of twice the area moves HSE06's energy of charge +4 by -0.68 eV, +3 by -0.72 eV, +2 by -0.66 eV, +1 by -0.49 eV, 0 by -0.62 eV, −2 by -0.16 eV and −3 by -0.18 eV, so the values aren't converged to better than that. In a cell of twice the area, charge +4 relaxed to other bonds, which is part of its change there.", "HSE06": 2.1, "HISS": 1.65, "r²SCAN": 3.44}, {"member": "3.9 Å into the Al₀.₂₅Ga₀.₇₅N from interface 2, the N face, (000-1), of Al₀.₂₅Ga₀.₇₅N under SiO₂ (at Ga46, which was bonded to four N)", "note": "In HSE06's charge +4, +3 and +2 a neighbouring N has moved into the vacant site and left its own, which makes another defect. So a level between such a charge and another joins two different defects. In HSE06 these atoms have left their sites in the clean stack, by up to 2.8 Å: in charge +4, N32. The energies and levels of such a charge include that rearrangement.", "HSE06": 5.06, "HISS": 4.82, "r²SCAN": 6.34}, {"member": "5.8 Å into the Al₀.₂₅Ga₀.₇₅N from interface 1, the metal face, (0001), of Al₀.₂₅Ga₀.₇₅N under SiO₂ (at Ga82, which was bonded to four N)", "note": "In HSE06's charge +4, +3 and +2 a neighbouring N has moved into the vacant site and left its own, which makes another defect. So a level between such a charge and another joins two different defects. A cell of twice the area moves HSE06's energy of charge +3 by -0.21 eV, so the values aren't converged to better than that.", "HSE06": 5.71, "HISS": 5.48, "r²SCAN": 6.99}], "agreement": {"margin": 0.05, "all methods": {"on_each_member's_sign": {"agree": 3, "disagree": 0}, "on_each_pair's_order": {"agree": 3, "disagree": 0}}, "HISS against HSE06": {"on_each_member's_sign": {"agree": 3, "disagree": 0}, "on_each_pair's_order": {"agree": 3, "disagree": 0}, "mean_difference": -0.307, "mean_absolute_difference_as_percent_of_the_mean_size": 7.1, "mean_absolute_difference_in_changes_between_members_as_percent_of_their_mean_size": 6.1}, "r²SCAN against HSE06": {"on_each_member's_sign": {"agree": 3, "disagree": 0}, "on_each_pair's_order": {"agree": 3, "disagree": 0}, "mean_difference": 1.3, "mean_absolute_difference_as_percent_of_the_mean_size": 30.3, "mean_absolute_difference_in_changes_between_members_as_percent_of_their_mean_size": 1.7}}}, {"quantity": "the formation energy of charge +1, in eV, with atoms exchanged with their elements and the Fermi level at the valence edge of Al₀.₂₅Ga₀.₇₅N", "methods_and_checks": ["Plane-wave PAW DFT, with waves that fade out about a cutoff of 510 eV and end at 561, the one k-point (¼, ¼, ¼) and 0.01 eV of Gaussian smearing. The meta-GGA r²SCAN and the screened hybrid HSE06 each relaxed all the atoms, at a fixed lattice. Each cell is a periodic stack of 200 to 350 atoms or so, and a charge's images are corrected for in a model of layered dielectrics. Each charge has the lowest form that a search found near that site with the charge kept at the defect. Where a level lies outside the stack's gap, one of its charges is only metastable, and may lie several eV over a form that gives its carrier to the bands. A layer's band edges are calculated apart, in the same functional on a k-mesh, and lined up by the potential at its inner atoms. They are the bulk material's, and lack a thin layer's confinement, though a monolayer's are those of the lone sheet. A crystal's have r²SCAN's shift from spin–orbit coupling, which nothing else has, and a glass's lie in the tails of its bands. Against 10 measured levels of dangling bonds at Si and SiC under SiO₂, HSE06 was 0.58 eV off on average (28% of the gap). That failed our check, as it did no better between like cases than predicting no change. On Si its +1/0 levels were on average 0.31 eV too low (28%), and its 0/−1 levels 0.13 eV too high (12%). On SiC those of a C adatom over a second-layer C, which may not be the measured centre, were 2.01 eV too high (62%). On the hollow site, which was tried afterwards, its +1/0 level was 0.43 eV too low (13%), and its 0/−1 level 0.92 eV too high (28%). Against 46 measured levels of main-group defects in bulk crystals, placed in the middle of such stacks' channels, HSE06 gave a value for 43, and was 0.13 eV off on average (7% of the gap). That missed our marks, but beat predicting no change between like cases. Against 24 measured levels of transition metals placed likewise, HSE06 was 0.18 eV off on average (13% of the gap). That passed our check. Against 9 measured levels in insulators, which are less surely assigned, HSE06 gave a value for 7, and was 0.54 eV off on average (8% of the insulator's calculated gap), mostly too low. That missed our marks, but beat predicting no change between like cases. Against 36 measured valence offsets at insulators, HSE06 was 0.73 eV off on average (36% of their size), mostly too low. That missed our marks, but beat predicting no change between like cases. HSE06's isotropic hyperfine couplings were a median of 22% from 9 measured ones. That missed our marks, but beat predicting no change between like cases."], "members": [{"member": "1.2 Å into the Al₀.₂₅Ga₀.₇₅N from interface 2, the N face, (000-1), of Al₀.₂₅Ga₀.₇₅N under SiO₂ (at Ga24, which was bonded to four N)", "note": "In HSE06's charge +4 and +3 a neighbouring N has moved into the vacant site and left its own, which makes another defect. So a level between such a charge and another joins two different defects. In HSE06's charge −1, −2 and −3 a neighbouring Si has moved into the vacant site and left its own, which makes another defect. So a level between such a charge and another joins two different defects. In HSE06 these atoms have left their sites in the clean stack, by up to 3.1 Å: in charge +4 and +3, N6, Ga157, O170 and O246; in charge +2 and +1, N6, O170 and O246; in charge 0, N6 and O170. The energies and levels of such a charge include that rearrangement. A cell of twice the area moves HSE06's energy of charge +4 by -0.68 eV, +3 by -0.72 eV, +2 by -0.66 eV, +1 by -0.49 eV, 0 by -0.62 eV, −2 by -0.16 eV and −3 by -0.18 eV, so the values aren't converged to better than that. In a cell of twice the area, charge +4 relaxed to other bonds, which is part of its change there.", "HSE06": 3.97, "HISS": 3.85, "r²SCAN": 4.79}, {"member": "3.9 Å into the Al₀.₂₅Ga₀.₇₅N from interface 2, the N face, (000-1), of Al₀.₂₅Ga₀.₇₅N under SiO₂ (at Ga46, which was bonded to four N)", "note": "In HSE06's charge +4, +3 and +2 a neighbouring N has moved into the vacant site and left its own, which makes another defect. So a level between such a charge and another joins two different defects. In HSE06 these atoms have left their sites in the clean stack, by up to 2.8 Å: in charge +4, N32. The energies and levels of such a charge include that rearrangement.", "HSE06": 6.94, "HISS": 6.54, "r²SCAN": 7.2}, {"member": "5.8 Å into the Al₀.₂₅Ga₀.₇₅N from interface 1, the metal face, (0001), of Al₀.₂₅Ga₀.₇₅N under SiO₂ (at Ga82, which was bonded to four N)", "note": "In HSE06's charge +4, +3 and +2 a neighbouring N has moved into the vacant site and left its own, which makes another defect. So a level between such a charge and another joins two different defects. A cell of twice the area moves HSE06's energy of charge +3 by -0.21 eV, so the values aren't converged to better than that.", "HSE06": 7.02, "HISS": 6.63, "r²SCAN": 7.28}], "agreement": {"margin": 0.05, "all methods": {"on_each_member's_sign": {"agree": 3, "disagree": 0}, "on_each_pair's_order": {"agree": 3, "disagree": 0}}, "HISS against HSE06": {"on_each_member's_sign": {"agree": 3, "disagree": 0}, "on_each_pair's_order": {"agree": 3, "disagree": 0}, "mean_difference": -0.303, "mean_absolute_difference_as_percent_of_the_mean_size": 5.1, "mean_absolute_difference_in_changes_between_members_as_percent_of_their_mean_size": 9.2}, "r²SCAN against HSE06": {"on_each_member's_sign": {"agree": 3, "disagree": 0}, "on_each_pair's_order": {"agree": 3, "disagree": 0}, "mean_difference": 0.447, "mean_absolute_difference_as_percent_of_the_mean_size": 7.5, "mean_absolute_difference_in_changes_between_members_as_percent_of_their_mean_size": 18.4}}}, {"quantity": "the formation energy of charge 0, in eV, with atoms exchanged with their elements", "methods_and_checks": ["Plane-wave PAW DFT, with waves that fade out about a cutoff of 510 eV and end at 561, the one k-point (¼, ¼, ¼) and 0.01 eV of Gaussian smearing. The meta-GGA r²SCAN and the screened hybrid HSE06 each relaxed all the atoms, at a fixed lattice. Each cell is a periodic stack of 200 to 350 atoms or so, and a charge's images are corrected for in a model of layered dielectrics. Each charge has the lowest form that a search found near that site with the charge kept at the defect. Where a level lies outside the stack's gap, one of its charges is only metastable, and may lie several eV over a form that gives its carrier to the bands. A layer's band edges are calculated apart, in the same functional on a k-mesh, and lined up by the potential at its inner atoms. They are the bulk material's, and lack a thin layer's confinement, though a monolayer's are those of the lone sheet. A crystal's have r²SCAN's shift from spin–orbit coupling, which nothing else has, and a glass's lie in the tails of its bands. Against 10 measured levels of dangling bonds at Si and SiC under SiO₂, HSE06 was 0.58 eV off on average (28% of the gap). That failed our check, as it did no better between like cases than predicting no change. On Si its +1/0 levels were on average 0.31 eV too low (28%), and its 0/−1 levels 0.13 eV too high (12%). On SiC those of a C adatom over a second-layer C, which may not be the measured centre, were 2.01 eV too high (62%). On the hollow site, which was tried afterwards, its +1/0 level was 0.43 eV too low (13%), and its 0/−1 level 0.92 eV too high (28%). Against 46 measured levels of main-group defects in bulk crystals, placed in the middle of such stacks' channels, HSE06 gave a value for 43, and was 0.13 eV off on average (7% of the gap). That missed our marks, but beat predicting no change between like cases. Against 24 measured levels of transition metals placed likewise, HSE06 was 0.18 eV off on average (13% of the gap). That passed our check. Against 9 measured levels in insulators, which are less surely assigned, HSE06 gave a value for 7, and was 0.54 eV off on average (8% of the insulator's calculated gap), mostly too low. That missed our marks, but beat predicting no change between like cases. Against 36 measured valence offsets at insulators, HSE06 was 0.73 eV off on average (36% of their size), mostly too low. That missed our marks, but beat predicting no change between like cases. HSE06's isotropic hyperfine couplings were a median of 22% from 9 measured ones. That missed our marks, but beat predicting no change between like cases."], "members": [{"member": "1.2 Å into the Al₀.₂₅Ga₀.₇₅N from interface 2, the N face, (000-1), of Al₀.₂₅Ga₀.₇₅N under SiO₂ (at Ga24, which was bonded to four N)", "note": "In HSE06's charge +4 and +3 a neighbouring N has moved into the vacant site and left its own, which makes another defect. So a level between such a charge and another joins two different defects. In HSE06's charge −1, −2 and −3 a neighbouring Si has moved into the vacant site and left its own, which makes another defect. So a level between such a charge and another joins two different defects. In HSE06 these atoms have left their sites in the clean stack, by up to 3.1 Å: in charge +4 and +3, N6, Ga157, O170 and O246; in charge +2 and +1, N6, O170 and O246; in charge 0, N6 and O170. The energies and levels of such a charge include that rearrangement. A cell of twice the area moves HSE06's energy of charge +4 by -0.68 eV, +3 by -0.72 eV, +2 by -0.66 eV, +1 by -0.49 eV, 0 by -0.62 eV, −2 by -0.16 eV and −3 by -0.18 eV, so the values aren't converged to better than that. In a cell of twice the area, charge +4 relaxed to other bonds, which is part of its change there.", "HSE06": 5.99, "HISS": 6.35, "r²SCAN": 6.19}, {"member": "3.9 Å into the Al₀.₂₅Ga₀.₇₅N from interface 2, the N face, (000-1), of Al₀.₂₅Ga₀.₇₅N under SiO₂ (at Ga46, which was bonded to four N)", "note": "In HSE06's charge +4, +3 and +2 a neighbouring N has moved into the vacant site and left its own, which makes another defect. So a level between such a charge and another joins two different defects. In HSE06 these atoms have left their sites in the clean stack, by up to 2.8 Å: in charge +4, N32. The energies and levels of such a charge include that rearrangement.", "HSE06": 7.81, "HISS": 7.95, "r²SCAN": 7.42}, {"member": "5.8 Å into the Al₀.₂₅Ga₀.₇₅N from interface 1, the metal face, (0001), of Al₀.₂₅Ga₀.₇₅N under SiO₂ (at Ga82, which was bonded to four N)", "note": "In HSE06's charge +4, +3 and +2 a neighbouring N has moved into the vacant site and left its own, which makes another defect. So a level between such a charge and another joins two different defects. A cell of twice the area moves HSE06's energy of charge +3 by -0.21 eV, so the values aren't converged to better than that.", "HSE06": 7.62, "HISS": 7.55, "r²SCAN": 7.37}], "agreement": {"margin": 0.05, "all methods": {"on_each_member's_sign": {"agree": 3, "disagree": 0}, "on_each_pair's_order": {"agree": 2, "disagree": 0, "too_close_to_tell": 1}}, "HISS against HSE06": {"on_each_member's_sign": {"agree": 3, "disagree": 0}, "on_each_pair's_order": {"agree": 3, "disagree": 0}, "mean_difference": 0.143, "mean_absolute_difference_as_percent_of_the_mean_size": 2.7, "mean_absolute_difference_in_changes_between_members_as_percent_of_their_mean_size": 23.6}, "r²SCAN against HSE06": {"on_each_member's_sign": {"agree": 3, "disagree": 0}, "on_each_pair's_order": {"agree": 2, "disagree": 0, "too_close_to_tell": 1}, "mean_difference": -0.147, "mean_absolute_difference_as_percent_of_the_mean_size": 3.9, "mean_absolute_difference_in_changes_between_members_as_percent_of_their_mean_size": 32.4}}}, {"quantity": "the formation energy of charge −1, in eV, with atoms exchanged with their elements and the Fermi level at the valence edge of Al₀.₂₅Ga₀.₇₅N", "methods_and_checks": ["Plane-wave PAW DFT, with waves that fade out about a cutoff of 510 eV and end at 561, the one k-point (¼, ¼, ¼) and 0.01 eV of Gaussian smearing. The meta-GGA r²SCAN and the screened hybrid HSE06 each relaxed all the atoms, at a fixed lattice. Each cell is a periodic stack of 200 to 350 atoms or so, and a charge's images are corrected for in a model of layered dielectrics. Each charge has the lowest form that a search found near that site with the charge kept at the defect. Where a level lies outside the stack's gap, one of its charges is only metastable, and may lie several eV over a form that gives its carrier to the bands. A layer's band edges are calculated apart, in the same functional on a k-mesh, and lined up by the potential at its inner atoms. They are the bulk material's, and lack a thin layer's confinement, though a monolayer's are those of the lone sheet. A crystal's have r²SCAN's shift from spin–orbit coupling, which nothing else has, and a glass's lie in the tails of its bands. Against 10 measured levels of dangling bonds at Si and SiC under SiO₂, HSE06 was 0.58 eV off on average (28% of the gap). That failed our check, as it did no better between like cases than predicting no change. On Si its +1/0 levels were on average 0.31 eV too low (28%), and its 0/−1 levels 0.13 eV too high (12%). On SiC those of a C adatom over a second-layer C, which may not be the measured centre, were 2.01 eV too high (62%). On the hollow site, which was tried afterwards, its +1/0 level was 0.43 eV too low (13%), and its 0/−1 level 0.92 eV too high (28%). Against 46 measured levels of main-group defects in bulk crystals, placed in the middle of such stacks' channels, HSE06 gave a value for 43, and was 0.13 eV off on average (7% of the gap). That missed our marks, but beat predicting no change between like cases. Against 24 measured levels of transition metals placed likewise, HSE06 was 0.18 eV off on average (13% of the gap). That passed our check. Against 9 measured levels in insulators, which are less surely assigned, HSE06 gave a value for 7, and was 0.54 eV off on average (8% of the insulator's calculated gap), mostly too low. That missed our marks, but beat predicting no change between like cases. Against 36 measured valence offsets at insulators, HSE06 was 0.73 eV off on average (36% of their size), mostly too low. That missed our marks, but beat predicting no change between like cases. HSE06's isotropic hyperfine couplings were a median of 22% from 9 measured ones. That missed our marks, but beat predicting no change between like cases."], "members": [{"member": "1.2 Å into the Al₀.₂₅Ga₀.₇₅N from interface 2, the N face, (000-1), of Al₀.₂₅Ga₀.₇₅N under SiO₂ (at Ga24, which was bonded to four N)", "note": "In HSE06's charge +4 and +3 a neighbouring N has moved into the vacant site and left its own, which makes another defect. So a level between such a charge and another joins two different defects. In HSE06's charge −1, −2 and −3 a neighbouring Si has moved into the vacant site and left its own, which makes another defect. So a level between such a charge and another joins two different defects. In HSE06 these atoms have left their sites in the clean stack, by up to 3.1 Å: in charge +4 and +3, N6, Ga157, O170 and O246; in charge +2 and +1, N6, O170 and O246; in charge 0, N6 and O170. The energies and levels of such a charge include that rearrangement. A cell of twice the area moves HSE06's energy of charge +4 by -0.68 eV, +3 by -0.72 eV, +2 by -0.66 eV, +1 by -0.49 eV, 0 by -0.62 eV, −2 by -0.16 eV and −3 by -0.18 eV, so the values aren't converged to better than that. In a cell of twice the area, charge +4 relaxed to other bonds, which is part of its change there.", "HSE06": 8.04, "HISS": 8.61, "r²SCAN": 7.24}, {"member": "3.9 Å into the Al₀.₂₅Ga₀.₇₅N from interface 2, the N face, (000-1), of Al₀.₂₅Ga₀.₇₅N under SiO₂ (at Ga46, which was bonded to four N)", "note": "In HSE06's charge +4, +3 and +2 a neighbouring N has moved into the vacant site and left its own, which makes another defect. So a level between such a charge and another joins two different defects. In HSE06 these atoms have left their sites in the clean stack, by up to 2.8 Å: in charge +4, N32. The energies and levels of such a charge include that rearrangement.", "HSE06": 9.33, "HISS": 9.82, "r²SCAN": 8.48}, {"member": "5.8 Å into the Al₀.₂₅Ga₀.₇₅N from interface 1, the metal face, (0001), of Al₀.₂₅Ga₀.₇₅N under SiO₂ (at Ga82, which was bonded to four N)", "note": "In HSE06's charge +4, +3 and +2 a neighbouring N has moved into the vacant site and left its own, which makes another defect. So a level between such a charge and another joins two different defects. A cell of twice the area moves HSE06's energy of charge +3 by -0.21 eV, so the values aren't converged to better than that.", "HSE06": 8.79, "HISS": 9.2, "r²SCAN": 8.02}], "agreement": {"margin": 0.05, "all methods": {"on_each_member's_sign": {"agree": 3, "disagree": 0}, "on_each_pair's_order": {"agree": 3, "disagree": 0}}, "HISS against HSE06": {"on_each_member's_sign": {"agree": 3, "disagree": 0}, "on_each_pair's_order": {"agree": 3, "disagree": 0}, "mean_difference": 0.49, "mean_absolute_difference_as_percent_of_the_mean_size": 5.6, "mean_absolute_difference_in_changes_between_members_as_percent_of_their_mean_size": 12.4}, "r²SCAN against HSE06": {"on_each_member's_sign": {"agree": 3, "disagree": 0}, "on_each_pair's_order": {"agree": 3, "disagree": 0}, "mean_difference": -0.807, "mean_absolute_difference_as_percent_of_the_mean_size": 9.3, "mean_absolute_difference_in_changes_between_members_as_percent_of_their_mean_size": 6.2}}}, {"quantity": "the formation energy of charge −2, in eV, with atoms exchanged with their elements and the Fermi level at the valence edge of Al₀.₂₅Ga₀.₇₅N", "methods_and_checks": ["Plane-wave PAW DFT, with waves that fade out about a cutoff of 510 eV and end at 561, the one k-point (¼, ¼, ¼) and 0.01 eV of Gaussian smearing. The meta-GGA r²SCAN and the screened hybrid HSE06 each relaxed all the atoms, at a fixed lattice. Each cell is a periodic stack of 200 to 350 atoms or so, and a charge's images are corrected for in a model of layered dielectrics. Each charge has the lowest form that a search found near that site with the charge kept at the defect. Where a level lies outside the stack's gap, one of its charges is only metastable, and may lie several eV over a form that gives its carrier to the bands. A layer's band edges are calculated apart, in the same functional on a k-mesh, and lined up by the potential at its inner atoms. They are the bulk material's, and lack a thin layer's confinement, though a monolayer's are those of the lone sheet. A crystal's have r²SCAN's shift from spin–orbit coupling, which nothing else has, and a glass's lie in the tails of its bands. Against 10 measured levels of dangling bonds at Si and SiC under SiO₂, HSE06 was 0.58 eV off on average (28% of the gap). That failed our check, as it did no better between like cases than predicting no change. On Si its +1/0 levels were on average 0.31 eV too low (28%), and its 0/−1 levels 0.13 eV too high (12%). On SiC those of a C adatom over a second-layer C, which may not be the measured centre, were 2.01 eV too high (62%). On the hollow site, which was tried afterwards, its +1/0 level was 0.43 eV too low (13%), and its 0/−1 level 0.92 eV too high (28%). Against 46 measured levels of main-group defects in bulk crystals, placed in the middle of such stacks' channels, HSE06 gave a value for 43, and was 0.13 eV off on average (7% of the gap). That missed our marks, but beat predicting no change between like cases. Against 24 measured levels of transition metals placed likewise, HSE06 was 0.18 eV off on average (13% of the gap). That passed our check. Against 9 measured levels in insulators, which are less surely assigned, HSE06 gave a value for 7, and was 0.54 eV off on average (8% of the insulator's calculated gap), mostly too low. That missed our marks, but beat predicting no change between like cases. Against 36 measured valence offsets at insulators, HSE06 was 0.73 eV off on average (36% of their size), mostly too low. That missed our marks, but beat predicting no change between like cases. HSE06's isotropic hyperfine couplings were a median of 22% from 9 measured ones. That missed our marks, but beat predicting no change between like cases."], "members": [{"member": "1.2 Å into the Al₀.₂₅Ga₀.₇₅N from interface 2, the N face, (000-1), of Al₀.₂₅Ga₀.₇₅N under SiO₂ (at Ga24, which was bonded to four N)", "note": "In HSE06's charge +4 and +3 a neighbouring N has moved into the vacant site and left its own, which makes another defect. So a level between such a charge and another joins two different defects. In HSE06's charge −1, −2 and −3 a neighbouring Si has moved into the vacant site and left its own, which makes another defect. So a level between such a charge and another joins two different defects. In HSE06 these atoms have left their sites in the clean stack, by up to 3.1 Å: in charge +4 and +3, N6, Ga157, O170 and O246; in charge +2 and +1, N6, O170 and O246; in charge 0, N6 and O170. The energies and levels of such a charge include that rearrangement. A cell of twice the area moves HSE06's energy of charge +4 by -0.68 eV, +3 by -0.72 eV, +2 by -0.66 eV, +1 by -0.49 eV, 0 by -0.62 eV, −2 by -0.16 eV and −3 by -0.18 eV, so the values aren't converged to better than that. In a cell of twice the area, charge +4 relaxed to other bonds, which is part of its change there.", "HSE06": 10.0, "HISS": 10.94, "r²SCAN": 8.76}, {"member": "3.9 Å into the Al₀.₂₅Ga₀.₇₅N from interface 2, the N face, (000-1), of Al₀.₂₅Ga₀.₇₅N under SiO₂ (at Ga46, which was bonded to four N)", "note": "In HSE06's charge +4, +3 and +2 a neighbouring N has moved into the vacant site and left its own, which makes another defect. So a level between such a charge and another joins two different defects. In HSE06 these atoms have left their sites in the clean stack, by up to 2.8 Å: in charge +4, N32. The energies and levels of such a charge include that rearrangement.", "HSE06": 11.28, "HISS": 12.11, "r²SCAN": 10.07}, {"member": "5.8 Å into the Al₀.₂₅Ga₀.₇₅N from interface 1, the metal face, (0001), of Al₀.₂₅Ga₀.₇₅N under SiO₂ (at Ga82, which was bonded to four N)", "note": "In HSE06's charge +4, +3 and +2 a neighbouring N has moved into the vacant site and left its own, which makes another defect. So a level between such a charge and another joins two different defects. A cell of twice the area moves HSE06's energy of charge +3 by -0.21 eV, so the values aren't converged to better than that.", "HSE06": 10.68, "HISS": 11.55, "r²SCAN": 9.42}], "agreement": {"margin": 0.05, "all methods": {"on_each_member's_sign": {"agree": 3, "disagree": 0}, "on_each_pair's_order": {"agree": 3, "disagree": 0}}, "HISS against HSE06": {"on_each_member's_sign": {"agree": 3, "disagree": 0}, "on_each_pair's_order": {"agree": 3, "disagree": 0}, "mean_difference": 0.88, "mean_absolute_difference_as_percent_of_the_mean_size": 8.3, "mean_absolute_difference_in_changes_between_members_as_percent_of_their_mean_size": 8.6}, "r²SCAN against HSE06": {"on_each_member's_sign": {"agree": 3, "disagree": 0}, "on_each_pair's_order": {"agree": 3, "disagree": 0}, "mean_difference": -1.24, "mean_absolute_difference_as_percent_of_the_mean_size": 11.6, "mean_absolute_difference_in_changes_between_members_as_percent_of_their_mean_size": 3.9}}}, {"quantity": "the formation energy of charge −3, in eV, with atoms exchanged with their elements and the Fermi level at the valence edge of Al₀.₂₅Ga₀.₇₅N", "methods_and_checks": ["Plane-wave PAW DFT, with waves that fade out about a cutoff of 510 eV and end at 561, the one k-point (¼, ¼, ¼) and 0.01 eV of Gaussian smearing. The meta-GGA r²SCAN and the screened hybrid HSE06 each relaxed all the atoms, at a fixed lattice. Each cell is a periodic stack of 200 to 350 atoms or so, and a charge's images are corrected for in a model of layered dielectrics. Each charge has the lowest form that a search found near that site with the charge kept at the defect. Where a level lies outside the stack's gap, one of its charges is only metastable, and may lie several eV over a form that gives its carrier to the bands. A layer's band edges are calculated apart, in the same functional on a k-mesh, and lined up by the potential at its inner atoms. They are the bulk material's, and lack a thin layer's confinement, though a monolayer's are those of the lone sheet. A crystal's have r²SCAN's shift from spin–orbit coupling, which nothing else has, and a glass's lie in the tails of its bands. Against 10 measured levels of dangling bonds at Si and SiC under SiO₂, HSE06 was 0.58 eV off on average (28% of the gap). That failed our check, as it did no better between like cases than predicting no change. On Si its +1/0 levels were on average 0.31 eV too low (28%), and its 0/−1 levels 0.13 eV too high (12%). On SiC those of a C adatom over a second-layer C, which may not be the measured centre, were 2.01 eV too high (62%). On the hollow site, which was tried afterwards, its +1/0 level was 0.43 eV too low (13%), and its 0/−1 level 0.92 eV too high (28%). Against 46 measured levels of main-group defects in bulk crystals, placed in the middle of such stacks' channels, HSE06 gave a value for 43, and was 0.13 eV off on average (7% of the gap). That missed our marks, but beat predicting no change between like cases. Against 24 measured levels of transition metals placed likewise, HSE06 was 0.18 eV off on average (13% of the gap). That passed our check. Against 9 measured levels in insulators, which are less surely assigned, HSE06 gave a value for 7, and was 0.54 eV off on average (8% of the insulator's calculated gap), mostly too low. That missed our marks, but beat predicting no change between like cases. Against 36 measured valence offsets at insulators, HSE06 was 0.73 eV off on average (36% of their size), mostly too low. That missed our marks, but beat predicting no change between like cases. HSE06's isotropic hyperfine couplings were a median of 22% from 9 measured ones. That missed our marks, but beat predicting no change between like cases."], "members": [{"member": "1.2 Å into the Al₀.₂₅Ga₀.₇₅N from interface 2, the N face, (000-1), of Al₀.₂₅Ga₀.₇₅N under SiO₂ (at Ga24, which was bonded to four N)", "note": "In HSE06's charge +4 and +3 a neighbouring N has moved into the vacant site and left its own, which makes another defect. So a level between such a charge and another joins two different defects. In HSE06's charge −1, −2 and −3 a neighbouring Si has moved into the vacant site and left its own, which makes another defect. So a level between such a charge and another joins two different defects. In HSE06 these atoms have left their sites in the clean stack, by up to 3.1 Å: in charge +4 and +3, N6, Ga157, O170 and O246; in charge +2 and +1, N6, O170 and O246; in charge 0, N6 and O170. The energies and levels of such a charge include that rearrangement. A cell of twice the area moves HSE06's energy of charge +4 by -0.68 eV, +3 by -0.72 eV, +2 by -0.66 eV, +1 by -0.49 eV, 0 by -0.62 eV, −2 by -0.16 eV and −3 by -0.18 eV, so the values aren't converged to better than that. In a cell of twice the area, charge +4 relaxed to other bonds, which is part of its change there.", "HSE06": 12.71, "HISS": 14.05, "r²SCAN": 11.03}, {"member": "3.9 Å into the Al₀.₂₅Ga₀.₇₅N from interface 2, the N face, (000-1), of Al₀.₂₅Ga₀.₇₅N under SiO₂ (at Ga46, which was bonded to four N)", "note": "In HSE06's charge +4, +3 and +2 a neighbouring N has moved into the vacant site and left its own, which makes another defect. So a level between such a charge and another joins two different defects. In HSE06 these atoms have left their sites in the clean stack, by up to 2.8 Å: in charge +4, N32. The energies and levels of such a charge include that rearrangement.", "HSE06": 13.76, "HISS": 15.05, "r²SCAN": 12.07}, {"member": "5.8 Å into the Al₀.₂₅Ga₀.₇₅N from interface 1, the metal face, (0001), of Al₀.₂₅Ga₀.₇₅N under SiO₂ (at Ga82, which was bonded to four N)", "note": "In HSE06's charge +4, +3 and +2 a neighbouring N has moved into the vacant site and left its own, which makes another defect. So a level between such a charge and another joins two different defects. A cell of twice the area moves HSE06's energy of charge +3 by -0.21 eV, so the values aren't converged to better than that.", "HSE06": 13.05, "HISS": 14.4, "r²SCAN": 11.31}], "agreement": {"margin": 0.05, "all methods": {"on_each_member's_sign": {"agree": 3, "disagree": 0}, "on_each_pair's_order": {"agree": 3, "disagree": 0}}, "HISS against HSE06": {"on_each_member's_sign": {"agree": 3, "disagree": 0}, "on_each_pair's_order": {"agree": 3, "disagree": 0}, "mean_difference": 1.33, "mean_absolute_difference_as_percent_of_the_mean_size": 10.1, "mean_absolute_difference_in_changes_between_members_as_percent_of_their_mean_size": 5.7}, "r²SCAN against HSE06": {"on_each_member's_sign": {"agree": 3, "disagree": 0}, "on_each_pair's_order": {"agree": 3, "disagree": 0}, "mean_difference": -1.7, "mean_absolute_difference_as_percent_of_the_mean_size": 12.9, "mean_absolute_difference_in_changes_between_members_as_percent_of_their_mean_size": 5.7}}}, {"quantity": "the level +2/0, in eV over the valence edge of Al₀.₂₅Ga₀.₇₅N", "methods_and_checks": ["Plane-wave PAW DFT, with waves that fade out about a cutoff of 510 eV and end at 561, the one k-point (¼, ¼, ¼) and 0.01 eV of Gaussian smearing. The meta-GGA r²SCAN and the screened hybrid HSE06 each relaxed all the atoms, at a fixed lattice. Each cell is a periodic stack of 200 to 350 atoms or so, and a charge's images are corrected for in a model of layered dielectrics. Each charge has the lowest form that a search found near that site with the charge kept at the defect. Where a level lies outside the stack's gap, one of its charges is only metastable, and may lie several eV over a form that gives its carrier to the bands. A layer's band edges are calculated apart, in the same functional on a k-mesh, and lined up by the potential at its inner atoms. They are the bulk material's, and lack a thin layer's confinement, though a monolayer's are those of the lone sheet. A crystal's have r²SCAN's shift from spin–orbit coupling, which nothing else has, and a glass's lie in the tails of its bands. Against 10 measured levels of dangling bonds at Si and SiC under SiO₂, HSE06 was 0.58 eV off on average (28% of the gap). That failed our check, as it did no better between like cases than predicting no change. On Si its +1/0 levels were on average 0.31 eV too low (28%), and its 0/−1 levels 0.13 eV too high (12%). On SiC those of a C adatom over a second-layer C, which may not be the measured centre, were 2.01 eV too high (62%). On the hollow site, which was tried afterwards, its +1/0 level was 0.43 eV too low (13%), and its 0/−1 level 0.92 eV too high (28%). Against 46 measured levels of main-group defects in bulk crystals, placed in the middle of such stacks' channels, HSE06 gave a value for 43, and was 0.13 eV off on average (7% of the gap). That missed our marks, but beat predicting no change between like cases. Against 24 measured levels of transition metals placed likewise, HSE06 was 0.18 eV off on average (13% of the gap). That passed our check. Against 9 measured levels in insulators, which are less surely assigned, HSE06 gave a value for 7, and was 0.54 eV off on average (8% of the insulator's calculated gap), mostly too low. That missed our marks, but beat predicting no change between like cases. Against 36 measured valence offsets at insulators, HSE06 was 0.73 eV off on average (36% of their size), mostly too low. That missed our marks, but beat predicting no change between like cases. HSE06's isotropic hyperfine couplings were a median of 22% from 9 measured ones. That missed our marks, but beat predicting no change between like cases."], "members": [{"member": "3.9 Å into the Al₀.₂₅Ga₀.₇₅N from interface 2, the N face, (000-1), of Al₀.₂₅Ga₀.₇₅N under SiO₂ (at Ga46, which was bonded to four N)", "note": "In HSE06's charge +4, +3 and +2 a neighbouring N has moved into the vacant site and left its own, which makes another defect. So a level between such a charge and another joins two different defects. In HSE06 these atoms have left their sites in the clean stack, by up to 2.8 Å: in charge +4, N32. The energies and levels of such a charge include that rearrangement.", "HSE06": 1.37, "HISS": 1.57, "TASK": 0.56, "r²SCAN": 0.54}, {"member": "5.8 Å into the Al₀.₂₅Ga₀.₇₅N from interface 1, the metal face, (0001), of Al₀.₂₅Ga₀.₇₅N under SiO₂ (at Ga82, which was bonded to four N)", "note": "In HSE06's charge +4, +3 and +2 a neighbouring N has moved into the vacant site and left its own, which makes another defect. So a level between such a charge and another joins two different defects. A cell of twice the area moves HSE06's energy of charge +3 by -0.21 eV, so the values aren't converged to better than that.", "HSE06": 0.95, "HISS": 1.04, "TASK": 0.24, "r²SCAN": 0.19}], "agreement": {"margin": 0.05, "HISS against HSE06": {"on_each_member's_sign": {"agree": 2, "disagree": 0}, "on_each_pair's_order": {"agree": 1, "disagree": 0}, "mean_difference": 0.145, "mean_absolute_difference_as_percent_of_the_mean_size": 12.5, "mean_absolute_difference_in_changes_between_members_as_percent_of_their_mean_size": 26.2}, "TASK against HSE06": {"on_each_member's_sign": {"agree": 2, "disagree": 0}, "on_each_pair's_order": {"agree": 1, "disagree": 0}, "mean_difference": -0.76, "mean_absolute_difference_as_percent_of_the_mean_size": 65.5, "mean_absolute_difference_in_changes_between_members_as_percent_of_their_mean_size": 23.8}, "r²SCAN against HSE06": {"on_each_member's_sign": {"agree": 2, "disagree": 0}, "on_each_pair's_order": {"agree": 1, "disagree": 0}, "mean_difference": -0.795, "mean_absolute_difference_as_percent_of_the_mean_size": 68.5, "mean_absolute_difference_in_changes_between_members_as_percent_of_their_mean_size": 16.7}}}]}